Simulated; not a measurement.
{"formula": "Sc4RuCu", "space_group": "P4/mmm", "property": "electric field gradients and quadrupole couplings", "method": {"name": "r²SCAN", "program": "dft", "known_error": "In our tests on 74 crystals, 83 quadrupole couplings of various elements lay typically 10% from the measured ones, and within 25% four times in five, though small ones can be far off."}, "notes": ["The gradients are for atoms at rest. Vzz is the tensor's principal value of largest size. A coupling is the size of eQVzz/h, for the isotope's tabulated quadrupole moment Q (Stone, IAEA, INDC(NDS)-0833, 2021). A site's number counts its element's sites in the structure's order."], "caution": "Some of these results are doubtful; see the notes after them.", "values": {"sites": {"Sc1": {"Vzz_1e21_V_per_m2": -0.77, "asymmetry": 0.0, "isotope": "45Sc", "quadrupole_coupling_size_MHz": 4.09, "highest_NQR_line_MHz": 0.877}, "Sc2": {"Vzz_1e21_V_per_m2": -0.19, "asymmetry": 0.0, "isotope": "45Sc", "quadrupole_coupling_size_MHz": 0.995, "highest_NQR_line_MHz": 0.213}, "Ru": {"Vzz_1e21_V_per_m2": 7.51, "asymmetry": 0.0, "isotope": "101Ru", "quadrupole_coupling_size_MHz": 83.5, "highest_NQR_line_MHz": 25.1}, "Cu": {"Vzz_1e21_V_per_m2": 0.0}}}, "structure": {"cell": {"a": 3.22, "c": 11.561}, "sites": [["Sc", "2g", 0, 0, 0.362], ["Sc", "2h", 0.5, 0.5, 0.1315], ["Ru", "1a", 0, 0, 0], ["Cu", "1d", 0.5, 0.5, 0.5]], "relaxed_in": "r²SCAN", "starting_structure": "a calculated one from the Alexandria database"}, "ground_state": {"method": "r²SCAN", "program": "dft", "energy_above_hull_meV_per_atom": 46, "magnetic_order": "none"}, "notes_on_the_results": {"notes": ["At Cu, Vzz is under 0.005 in size, and is counted as zero.", "At Sc1, Sc2 and Ru, a coarser mesh of k-points may change the gradient by up to a quarter, or by 0.04 × 10²¹ V/m² where it is small."]}, "run_times": {"this_property": ["r²SCAN single point with electric field gradients (6 atoms, 3,240 k-points): 15 s on 16 vCPUs (AMD EPYC).", "r²SCAN single point with electric field gradients (6 atoms, 1,536 k-points): 27 s on 4 vCPUs (AMD EPYC).", "Together these used 5.8 vCPU-minutes."]}}